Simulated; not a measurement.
{"formula": "BaSrZn4", "space_group": "Imm2", "property": "orbital make-up of the electronic states", "method": {"name": "r²SCAN, with Löwdin's projections of the states", "program": "our DFT code", "known_error": "In our tests on 61 crystals, our DFT code and VASP agreed within 0.05 eV on a centre and 1 point on a share nine times in ten, but another choice of orbitals often changes a share by 10 to 60% of itself, and typically moves a centre by 0.1 eV, or by 0.3 for an early metal's d and 0.7 for a metal's p."}, "notes": ["Our DFT code projects the states on free atoms' orbitals, made orthogonal by Löwdin's method, and our own script averages over energy, so counts and shares are approximate.", "A shell's centre is the mean energy of the middle 80% of its filled states, over all its element's atoms, and its marks are the means around their 10% and 90% points. Its count includes its share of the bonds, so a formally empty shell has one too.", "In our tests against measurement (in arXiv:1505.05245 and arXiv:2007.11150), r²SCAN put the d states of Zn and Cd 1.6 to 3.2 eV too high.", "Energies are from the Fermi level, and states are counted down to −17 eV. A shell may have gaps between its marks, so its centre is a mean and needn't be a level. Weight in a distant band can pull a mark far out, and the centre too.", "Densities of states are of both spins, and are converged to about 5%, except beside narrow peaks and in dips. Those at the Fermi level are averaged over about 0.1 eV, so beside a steep edge they take in its tail.", "The empty d shells of Ba and Sr are projected on for the shares, and not for the counts.", "The d shells of Ba and Sr are wide enough to take in part of the neighbours' states, so their weight at the Fermi level can be too high.", "These states are calculated without spin–orbit coupling, which would split Ba 5p."], "caution": "Some of these results are doubtful; see the notes after them.", "values": {"filled_shells": {"Ba 5p": {"electrons_per_atom": 6.0, "centre_eV": -13.85, "lower_mark_eV": -13.9, "upper_mark_eV": -13.7}, "Zn 3d": {"electrons_per_atom": 10.0, "centre_eV": -7.29, "lower_mark_eV": -7.6, "upper_mark_eV": -7.0}}, "states_at_the_fermi_level_per_eV_per_atom": 0.52, "mean_states_per_eV_per_atom_in_ranges_from_the_fermi_level": {"−1.5 to 0 eV": 0.48, "−0.3 to 0 eV": 0.57, "0 to 0.3 eV": 0.61, "0 to 1.5 eV": 0.44}, "shares_at_the_fermi_level_percent": {"Ba 5d": 28, "Sr 4d": 22, "Zn 3d": 1, "the rest": 49}, "states_at_the_fermi_level_per_eV_per_atom_of_its_element": {"Ba 5d": 0.88, "Sr 4d": 0.68, "Zn 3d": 0.005}}, "structure": {"cell": {"a": 4.89, "b": 7.905, "c": 7.65}, "sites": [["Ba", "2a", 0, 0, 0], ["Sr", "2b", 0, 0.5, 0.1152], ["Zn", "4d", 0, 0.1719, 0.4047], ["Zn", "4d", 0, 0.3251, 0.7239]], "relaxed_in": "r²SCAN", "starting_structure": "a calculated one from the Open Quantum Materials Database"}, "ground_state": {"method": "r²SCAN", "program": "our DFT code", "energy_above_hull_meV_per_atom": 25, "magnetic_order": "none"}, "notes_on_the_results": {"notes": ["Within 1.5 eV of the Fermi level the density of states, per eV and atom and averaged over about 0.1 eV, is highest (0.84) at +0.35 eV. It stays above half of that from −0.93 to +0.78 eV. Within 1.5 eV of the Fermi level it is lowest (0.18) at +1.35 eV.", "The rest of the states lies in shells that aren't named, such as most elements' outer s, or in no orbital, as between the atoms. At the Fermi level it is so large that the named shells are a poor description. Most metals' empty p shells aren't projected on, so their neighbours' counts and shares take in part of that weight.", "The remaining notes are on the crystal's structure and ground state.", "Another structure of this formula, one from Alexandria in space group Immm, lies 6 meV per atom below the crystal."]}, "run_times": {"this_property": ["Our DFT code, r²SCAN single point with density of states, 2 runs (6 atoms, 9×9×9 k-mesh, 16×16×16 k-mesh for the density of states): 42 to 54 s each on 16 vCPUs (AMD EPYC).", "Of these, the runs added for the analysis of the shells (methods run: r²SCAN) used 11 vCPU-minutes.", "Of these, the runs added for the analysis of the Fermi level (methods run: r²SCAN) used 14 vCPU-minutes.", "A calculation may also rest on runs that weren't added for it."]}}